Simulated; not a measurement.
{"film": "amorphous InGaZnO₄ (cooled at 270 K/ps)", "defect": "one added Cl", "series": "Added Cl atoms in amorphous InGaZnO₄ (cooled at 270 K/ps), from site to site", "method": "Plane-wave PAW DFT in our DFT code, at the one k-point (¼, ¼, ¼) and at the film's own fixed lattice. r²SCAN found the structures, with the middle of a smooth cutoff at 330 eV in the searches and then at 540 eV. HSE06, DD-PBE0 and HISS are single points at those structures, at 510 eV. DD-PBE0 has 1/ε∞ = 0.279 of exact exchange, by the film's calculated ε∞, and HISS is a double range-separated hybrid. An even number of electrons was relaxed without spin, and then tested for a lower magnetic state in r²SCAN, but not in the hybrids. \"HSE06, relaxed\" is no single point, but has each structure converged again in HSE06. At each charge DFT relaxed starting structures about the site. Where a first round of those gave a form of the wanted sort, with an even number of electrons, a learned potential proposed more. The lowest form of that sort was taken, which needn't be the lowest in the cell. Where hops were searched, it then settled, step by step, into any lower minimum that it reaches with its charge kept, either over less than 0.2 eV or, if that minimum is no hop away, by a way no higher than its lowest hop. The film wasn't annealed about it. Only the ion Cl⁻ was searched, between the film's atoms or in the place of an O that it pushes out. The first starts lay within about 3.5 Å of the chosen O, and were followed wherever they relaxed to. A formation energy has the Fermi level at the same method's conduction edge, counts Cl from ½Cl₂ at rest, and has Kumagai and Oba's correction for a charge's images. The edges are from a 2×2×2 mesh through Γ. Electrons that spread over more than a quarter of the atoms are the band's, and give no value. Atoms' charges and spins, lengths and harmonic wavenumbers are r²SCAN's, the last with all but the defect's own atoms held. A free energy adds the ideal gases, those atoms' modes and an O₂'s spin states, less the chosen O's three modes for each O of the film that those atoms include or replace, and no other change in the film's vibrations or edges. To see whether the glass itself had relaxed, each of r²SCAN's forms was undone and relaxed, which can miss a gain. A form one hop away wasn't, and may include one. It's the end of a hop that was recorded, and others may end lower. In, Ga and Zn count as bonded to O, F or N within 2.65, 2.35 and 2.5 Å, and to Cl within 0.35 more. Two anions are bonded within 2.1 Å, or 2.3 with Cl. A metal's count of O leaves out an added O₂. Its bond to O is broken or made if it passes that length by 0.15 Å on both sides. Coordinates are in Å from the middle of the defect's anions, or from the O that has most of a lone hole, as are a form's distances to the chosen site and to other forms. The film's change leaves out any atom that is added or taken out, with its bonds.", "film's_making": "The film is modelled by 8 cubic, periodic and stoichiometric cells of 168 atoms, with no surface and no hydrogen of their own. A learned potential cooled each from a melt, at 270 K/ps from 1,900 to 700 K, at no pressure. r²SCAN relaxed the cells to zero pressure, though a cube keeps a shear stress of about 1 GPa, and aged them: it put a vacancy (neutral, and +2) or a proton at each O, or a hydride beside each metal atom, relaxed, undid that and relaxed again, and kept any form that was over 0.04 eV lower with no O–O or metal–metal bond. A wider search can still find lower ones. A sputtered or ALD film isn't made so, and its structure may differ.", "known_errors": "At 30 sites of ten such defects in three compositions, r²SCAN's search was repeated with up to twice the starts and other random shakes. Of their 55 forms, 51 kept their energy within 0.05 eV. The other four differed by 0.3 to 0.5 eV (20 to 35% of r²SCAN's mean gap), two each way, so a search can miss a lower form. In cells four times as large, relaxed again in r²SCAN at the lower cutoff and with no new search, 55 formation energies moved by 0.13 eV, and 39 levels by 0.12 (root mean squares; both about 9% of that gap). Those of charged added O, of two holes and of two trapped electrons moved by up to 0.5. At the same structures, 16 r²SCAN levels differed in VASP by 0.04 eV, and 47 formation energies by 0.08 (root mean squares; 3 and 6% of that gap).", "lab_check": "No energy or level of this defect in an amorphous film was compared with a measurement, so those and their trends with composition are unchecked. In crystals, the enthalpies of making ZnCl₂, GaCl₃ and InCl₃ from their metals' oxides and Cl₂, with O₂ given off, were compared with measured ones, at 298 K and with r²SCAN's harmonic modes. HSE06's were 0.06 eV off for each Cl (a root mean square; 25% of these small enthalpies), within our bar of 0.2 eV, r²SCAN's 28%, DD-PBE0's 24% and HISS's 9%. HSE06's changes between metals were off by 12% of the measured changes, within our bar of 50%. None has dispersion, which would lower these open crystals, so errors may cancel there. HSE06's gap of amorphous InGaZnO₄ is 21% under measured ones, and DD-PBE0's and HISS's are 8 to 9% over.", "cell": {"atoms": "In24 Ga24 Zn24 O96", "side_Å": 12.91, "film's_density_g/cm³": 5.75}, "site": "cell 6, site 118, an O that was chosen at random, apart from its cell's others", "cell's_gap_eV": {"r²SCAN": 1.33, "HSE06": 2.44, "DD-PBE0": 3.42, "HISS": 3.37, "HSE06, relaxed": 2.51}, "calculated_static_permittivity_in_the_correction": 12.3, "charges": [{"charge": "−1", "starting_structures": "54", "it_is": "a chloride ion", "its_anions": [{"atom": "Cl", "its_metals_(and_how_many_O_each_has)": "Zn at 2.27 Å (3 O), Zn at 2.31 Å (4 O), Zn at 2.80 Å (4 O)", "Bader_charge_e": -0.66}], "from_the_chosen_site_Å": 5.46, "film's_change": {"furthest_move": "Zn by 1.47 Å", "move_over_0.5_Å": "5 Zn, 6 O and 1 In", "bonds_broken": "3 In–O and 5 Zn–O", "bonds_made": "4 In–O and 6 Zn–O"}, "atoms_within_3.5_Å_xyz": "Cl 0.00 0.00 0.00; Zn -2.23 -0.11 0.38; Zn 1.32 -0.25 1.88; Zn 1.22 0.75 -2.41; O 2.17 -0.78 -1.78; O 2.26 1.49 1.37; O -2.61 -0.80 -1.42; O -2.50 1.81 0.05; O -0.05 -1.41 2.76; O -0.71 1.32 -2.76; Zn 3.28 -0.15 -0.36; Zn -1.45 2.62 1.67; Zn -1.43 -0.58 -3.07; O 2.79 -1.43 1.42; Ga -2.05 2.14 -1.75", "its_own_atoms'_wavenumbers_cm⁻¹": [302, 226, 91], "formation_energy_eV": {"r²SCAN": -0.96, "HSE06": -0.88, "DD-PBE0": -1.4, "HISS": -1.65, "HSE06, relaxed": -0.95}, "of_which_the_images'_correction_in_r²SCAN_eV": 0.11, "to_add_for_a_free_energy_eV": {"against": "1 bar of Cl₂"}}], "note_on_the_runs": "A run of rough relaxations has up to four, with the time of all and the steps of the longest.", "run_times": ["rough r²SCAN relaxations of a search, in our DFT code, 17 runs (168 to 169 atoms): 61 to 1,665 s each on 4 vCPUs (AMD EPYC, Intel Xeon).", "relaxations with a learned potential, and not DFT (169 atoms): 8 s on one shared H100.", "r²SCAN relaxation and single point, in our DFT code, 3 runs (168 to 169 atoms): 172 to 250 s each on 8 vCPUs (AMD EPYC, Intel Xeon).", "single points in HSE06, DD-PBE0, HISS, with the search for lower states, in our DFT code (169 atoms): 91 s on one H100.", "HSE06 relaxation and single point, in our DFT code (169 atoms): 30 s on one H100.", "r²SCAN force constants by finite differences, in our DFT code, 2 runs (168 to 169 atoms): 229 to 384 s each on 8 vCPUs (AMD EPYC, Intel Xeon).", "the molecule Cl₂ in each method, with its modes, in our DFT code (2 atoms): 148 s on 8 vCPUs (AMD EPYC).", "rough r²SCAN relaxations of a search, in our DFT code (168 atoms): 38 s on 8 vCPUs (AMD EPYC).", "single points in HSE06, DD-PBE0, HISS, with the search for lower states, in our DFT code (168 atoms): 51 s on one H200.", "HSE06 relaxation and single point, in our DFT code (168 atoms): 21 s on one H200.", "single points in r²SCAN, HSE06, DD-PBE0, HISS, with the search for lower states, in our DFT code (168 atoms): 133 s on one H200.", "single points in HSE06, with the search for lower states, in our DFT code (168 atoms): 43 s on one H200."]}